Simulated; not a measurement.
{"step": "Ni(CH3)Cl* + H* → NiCl* + CH4*", "face": "NiAl(100)", "about": "Part of a network of reactions for the thermal atomic layer deposition of NiAl on itself. The slab was cut from the crystal at rev-vdW-DF2's lattice (a = 2.881 Å), and is 8.6 Å thick, with its lowest 57% of atoms held and Al outermost. In rev-vdW-DF2 its surface energy is 26% above that of the lowest face that was tried, (110), at chemical potentials midway between those of the film's equilibria with its two neighbouring solids. In rev-vdW-DF2's tests of this slab with Cl, CO and an adatom, a finer k-mesh than the energies' moved an energy of adsorption by up to 0.02 eV (1.4%), a wider cell (where the site was the same) by 0.007 eV (0.4%), and more held layers by 0.03 eV (1.9%), where the percentages are of those energies' mean size.", "method": "Plane-wave PAW DFT in our DFT code. rev-vdW-DF2 made the structures and vibrations, from starts that learned potentials proposed, and r²SCAN+rVV10, optB88-vdW and RPBE are single points on those structures. optB88-vdW is close kin to rev-vdW-DF2, so their agreement shows little, and RPBE has no dispersion, so it binds large fragments too weakly. A star marks what is adsorbed. Each fragment is alone in its cell on a clean face, where a film that grows is crowded and rough. Energies are electronic, with no zero-point energy unless they say so. The slab is Al48Ni36, with its lowest 48 atoms held, in a cell of 1.00 nm² by 27.5 Å, with a dipole correction. Its k-mesh is 2×2 shifted for structures and 3×3 shifted for energies, which are extrapolated from a Gaussian smearing of 0.2 eV. Each energy had a search for lower electronic states. rev-vdW-DF2's also tested for a magnet, and the other methods have spin only where it found one. Wavenumbers are with the slab held still, so by the reduced mass the stretch of a bond to one of its atoms is too low, by up to about half where that atom is much the lighter. Reactants and products are each at their lowest found, and apart, from runs that aren't among those timed here. Atoms count as bonded within 1.22 times the sum of their covalent radii plus 0.1 Å, and hollows of different stacking aren't told apart.", "search": "The learned potential PET-MAD began 18 scans and 40 guesses with the bonds half made, and refined the lowest, which it also tried at 24 other places. Another learned potential climbed from 32 copies of the lowest tops. DFT tried 2 of the lowest paths, and a lower one may exist. Moves between sites and conformers are taken to be faster than the step. One calculator jumped between all these structures, which is the likely cause of any warning on its trajectory's energy.", "known_errors": ["Against 15 barriers of small molecules on Ru, Rh, Ir and NiAl, derived from measurements (three are those of functionals that match molecular beams, one of them RPBE), the mean absolute error was 0.41 eV (46% of the mean size) in rev-vdW-DF2, 0.50 (55%) in r²SCAN+rVV10, 0.35 (39%) in optB88-vdW and 0.16 (18%) in RPBE. On average rev-vdW-DF2 put the 7 from the gas 0.56 eV (77%) too low, the 5 splittings on the surface 0.29 eV (31%) too low and the 3 recombinations 0.28 eV (22%) too high. In rev-vdW-DF2, 29 differences between them of over 0.2 eV (0.87 on average) were 58% off, and 86% had the right sign. So rev-vdW-DF2 missed our pass mark (0.2 eV and 25%, with differences under 50% off and 85% right in sign). RPBE met it. Trends between faces are barely tested. No measured case had a halogen, a precursor or a large ligand, or was on Mo or a silicide.", "In all 26 whole reactions that were checked against tabulated enthalpies (of metal halides, carbonyls and RuO₄), all four methods put the way from the gaseous precursor to the film too far uphill, by a mean 1.6 to 1.9 eV a molecule (47% to 57% of the mean size). Their spread doesn't show this error, and how it's shared among the steps is unknown.", "A random 162 steps were searched again on PET-MAD alone, about three times as hard and from another seed. In rev-vdW-DF2 its top was over 0.1 eV lower (about 14% of a typical barrier) in 24, and that much higher in 11. Only 10 of the lower ones were converged saddles that lead to the products, and those were at most 0.5 eV lower.", "As a test of the program alone, VASP made r²SCAN+rVV10 single points on the same structures for 1099 steps of smaller fragments without spin. Its barriers differed from our DFT code's by a mean 0.004 eV (0.6% of their mean size), and by at most 0.03."], "outcome": "The top is a saddle that was converged on DFT's forces, with a negative curvature along its mode. DFT relaxations from its two sides gave the structures before and after it. Those could stop at 0.05 eV/Å, so either may be a shelf and no true minimum.", "top_above_the_reactants_eV": {"rev-vdW-DF2": 1.1, "r²SCAN+rVV10": 1.15, "optB88-vdW": 1.18, "RPBE": 1.0, "range": "0.18 eV, 16% of their mean size (0.08 eV without RPBE)"}, "reaction_energy_eV": {"rev-vdW-DF2": 0.53, "r²SCAN+rVV10": 0.72, "optB88-vdW": 0.54, "RPBE": 0.13, "range": "0.59 eV, 123% of their mean size (0.19 eV without RPBE)", "signs": "agree"}, "rates": {"about": "By transition-state theory, at kT/h over the highest in free energy of the top and the two sides, with no tunnelling, diffusion or count of equivalent paths. Where two fragments meet, a constant is per site, and is to be multiplied by both coverages. The adsorbate's atoms vibrate harmonically on a rigid slab, with imaginary modes and those under 50 cm⁻¹ raised to that, which understates the entropy of what is loosely bound.", "°C": [200, 300, 400], "forward": {"rev-vdW-DF2_zero_point_change_to_the_top_eV": 0.01, "rev-vdW-DF2_prefactor_over_the_top_at_300_°C_per_s": "2.6e+13", "log10_rate_constant_per_s": {"rev-vdW-DF2": [1.6, 3.7, 5.2], "r²SCAN+rVV10": [1.0, 3.2, 4.8], "optB88-vdW": [0.7, 3.0, 4.5], "RPBE": [2.6, 4.5, 5.9], "range": [1.9, 1.5, 1.4], "range_without_RPBE": [0.9, 0.7, 0.7]}}, "backward": {"rev-vdW-DF2_zero_point_change_to_the_top_eV": -0.1, "rev-vdW-DF2_prefactor_over_the_top_at_300_°C_per_s": "1.6e+10", "log10_rate_constant_per_s": {"rev-vdW-DF2": [5.2, 6.0, 6.6], "r²SCAN+rVV10": [6.8, 7.3, 7.7], "optB88-vdW": [4.5, 5.4, 6.1], "RPBE": [2.0, 3.4, 4.4], "range": [4.8, 3.9, 3.3], "range_without_RPBE": [2.3, 1.9, 1.6]}}}, "in_rev-vdW-DF2": {"apart": {"Ni(CH3)Cl*": "Ni to 4 Al and 1 Ni; C to 1 Al; Cl to 1 Al", "H*": "H to 1 Al", "NiCl*": "Ni to 4 Al and 1 Ni; Cl to 1 Al", "CH4*": "no bond to the slab"}, "along_the_path": {"before": {"eV_against_the_top_on_the_structures_mesh": -0.95, "parting_Ni1–C2_Å": 2.22, "forming_C2–H7_Å": 2.8, "bonded": "Ni to 4 Al and 1 Ni; C to 1 Al; Cl to 1 Al; H to 1 Al"}, "top": {"eV_against_the_top_on_the_structures_mesh": 0.0, "parting_Ni1–C2_Å": 2.06, "forming_C2–H7_Å": 1.57, "bonded": "Ni to 4 Al and 1 Ni; Cl to 1 Al"}, "after": {"eV_against_the_top_on_the_structures_mesh": -0.61, "parting_Ni1–C2_Å": 2.69, "forming_C2–H7_Å": 1.11, "bonded": "Ni to 4 Al and 1 Ni; Cl to 1 Al"}}, "at_the_top": {"bonds_to_the_slab_Å": {"Ni1–Al(s)": [2.32, 2.37, 2.45, 2.53], "Ni1–Ni(s)": [2.69], "Cl6–Al(s)": [2.24]}, "own_bonds_Å": {"Ni1–C2": 2.06, "C2–H3": 1.1, "C2–H4": 1.1, "C2–H5": 1.1, "Ni1–Cl6": 2.49, "Ni1–H7": 1.53}, "bader_charge_e": -2.09, "bader_charges_e": {"Ni1": -1.02, "C2": -0.19, "H3": 0.01, "H4": 0.03, "H5": 0.04, "Cl6": -0.77, "H7": -0.18}, "work_function_eV": {"clean": 4.22, "with_it": 4.35}, "d_band_centre_of_the_bonded_atoms_when_clean_eV": -1.98, "largest_move_of_a_slab_atom_Å": 0.1, "wavenumbers_cm-1": "980i 72 85 106 138 145 160 181 198 265 423 484 763 892 1169 1397 1406 1793 2947 3037 3052", "structure_Å": "Ni1 0.00 0.00 1.32; C2 -0.28 -0.97 3.11; H3 -0.45 -2.06 3.09; H4 -0.97 -0.49 3.81; H5 0.76 -0.76 3.40; Cl6 -0.27 2.26 2.31; H7 -1.25 -0.62 1.93; Ni(s) 0.02 0.19 -1.36; Al(s) -0.35 2.17 0.07; Al(s) 2.06 0.49 0.09; Al(s) -1.98 -0.27 0.04; Al(s) 0.52 -1.84 0.00"}}, "run_times": ["a search for a fragment's poses with the learned potential PET-MAD (90 atoms): 626 s on 16 vCPUs (Intel Xeon).", "a search for a step's saddles with the learned potential PET-MAD (91 atoms): 2,883 s on 16 vCPUs (Intel Xeon).", "rev-vdW-DF2 search for a saddle and its ends in our DFT code, with the learned potential PET-MAD choosing the steps, 2 runs (91 atoms): 445 to 794 s each on 16 vCPUs (AMD EPYC, Intel Xeon).", "rev-vdW-DF2 relaxation of a slab in our DFT code (84 atoms): 53 s on 16 vCPUs (Intel Xeon).", "rev-vdW-DF2 single point on a slab in our DFT code, with a search for lower electronic states, 3 runs (84 to 91 atoms): 37 to 256 s each on 16 vCPUs (AMD EPYC, Intel Xeon).", "r²SCAN+rVV10 single point on a slab in our DFT code, with a search for lower electronic states, 2 runs (84 to 91 atoms): 130 to 151 s each on 16 vCPUs (AMD EPYC).", "optB88-vdW single point on a slab in our DFT code, with a search for lower electronic states, 2 runs (84 to 91 atoms): 73 to 94 s each on 16 vCPUs (Intel Xeon).", "RPBE single point on a slab in our DFT code, with a search for lower electronic states, 2 runs (84 to 91 atoms): 37 to 44 s each on 16 vCPUs (AMD EPYC, Intel Xeon).", "searches for saddles and their ends with a learned potential, and not DFT (91 atoms): 13 s on one shared H100.", "rev-vdW-DF2 force constants of an adsorbate by finite differences in our DFT code, 2 runs (91 atoms): 405 to 627 s each on 16 vCPUs (Intel Xeon)."]}